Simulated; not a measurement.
{"material": "amorphous SiO₂/largely crystalline HfO₂ with an oxide layer of 75% La and 25% Ga", "family": "dipole layers between amorphous silica and largely crystalline hafnia", "design": {"dopant": "La", "codopant": "Ga", "share": 25}, "added_cations_1e14_per_cm2": {"Ga": 1.81, "La": 5.44}, "method": "Learned potentials made this structure. NEP89 quenched the two films, and PET-MAD relaxed them, and then, with every mass set to 25 u, melted the middle of the stack at 5000 K, held it at 3200 K for 4.5 ps, cooled it to 1400 K in 9 ps and then to 100 K, and relaxed it. r²SCAN at 500 eV (PAW, Γ point, dipole correction) then relaxed it for up to 12 steps, towards 0.12 eV/Å. Atoms tagged 0 stayed where the potentials put them, and those tagged 2 moved as one body. The undoped stacks' and crystalline oxides' values were calculated beforehand in the DFT code, with the same PAW files. A threshold shift is the vacuum step of a blank, which is the same stack with a layer of HfO₂, less this stack's.", "check_against_measurements": "This method missed its check: for six elements, differences between mean shifts were 0.32 V off, where 0.25 was allowed and predicting no change gives 0.44. That supports a large change's direction, and not its size. The other quantities are unchecked. No measured shift was compared for Ga.", "limits": "There is no silicon channel, gate metal or fixed charge, and the layer was put at the interface by hand. The potentials have no explicit long-range electrostatics. PET-MAD's energies favour large dipoles more than r²SCAN's do, so it probably exaggerates differences between layers. The slab's free faces can set its gap. The melt's height is fixed by an assumed volume for each oxide, which the added thickness mostly repeats.", "note": "This is one small glass. Its step scatters from glass to glass by 0.6 to 1.2 V, depending on the layer, so only the mean of many is a prediction. A state's shares are as the DFT code divides it among the atoms, and another division would give other shares.", "zero_of_the_shifts": "The blank only adds HfO₂ to HfO₂, which should shift nothing, yet its vacuum step lies 0.26 ± 0.05 V from that of the stack with no layer, for an unknown cause. So the zero of these shifts is unsure by about that much, and those from the blank were mostly more negative than the measured ones.", "threshold_shift_of_all_cells_V": {"mean": -0.557, "standard_error": 0.062, "cells": 128, "mean_from_the_stack_with_no_layer": -0.292}, "r2SCAN": {"vacuum_step_hafnia_less_silica_eV": -1.017, "slab_gap_eV": 4.455, "highest_filled_state_shares": {"O": 0.95, "Si": 0.0, "Hf": 0.04, "La": 0.0, "Ga": 0.0}, "lowest_empty_state_shares": {"O": 0.49, "Si": 0.03, "Hf": 0.08, "La": 0.34, "Ga": 0.06}, "threshold_shift_V": -0.01, "largest_force_left_eV_per_angstrom": 0.065, "dopants": {"Ga": {"effective_coordination_number": 3.88, "oxygen_bond_angstrom": 1.845, "share_of_its_oxygens_on_Si": 0.5, "share_of_its_oxygens_on_Hf": 0.5}, "La": {"effective_coordination_number": 4.83, "oxygen_bond_angstrom": 2.381, "share_of_its_oxygens_on_Si": 0.44, "share_of_its_oxygens_on_Hf": 0.56}}, "Si_O_Si_bridges": 40, "oxygens_on_one_Si": 16, "O_O_bonds": 0}, "structure_from_the_learned_potentials": {"cell_angstrom": [10.5, 10.5, 29.0], "elements": "O Si O Si O O O O O O Si O Si O O O O Si O Si O O O Si O O Si O O O O Si Si Si O O Si O Si O O O O O O O Si Si Si O Si O Si Si O Si O O O O Si O Si Si O O O O O O Si O O Hf O O O O O O O Hf O O Hf O O Hf Hf Hf Hf O O O O O Hf O O O O O Hf O Hf Hf Hf O Hf O Hf Hf O O O Hf O Hf Hf O O O O Hf O O O O O O Hf O O Hf O O Hf O O Hf Hf O O O O O La O La La O O La O Ga O O La La O O O Ga O", "tags": "10001100010110110101101110011001111100011100111000100111100001000000010011211212221112221112221121211221212112211211211221221222211222112112221111111111111111111111", "positions_angstrom": [[1.205, 3.617, 9.619], [8.499, 0.38, 6.279], [6.005, 5.307, 7.871], [9.253, 5.872, 6.814], [5.731, 2.589, 11.568], [7.066, 3.622, 9.611], [2.183, 1.842, 8.059], [8.112, 10.235, 7.722], [0.698, 2.908, 6.139], [6.408, 9.063, 9.398], [9.8, 2.844, 6.986], [9.815, 5.401, 10.249], [0.999, 2.042, 9.18], [5.594, 0.103, 7.252], [3.379, 3.704, 12.206], [9.688, 2.148, 13.535], [1.512, 9.627, 7.728], [7.103, 8.557, 10.803], [10.091, 1.973, 8.323], [9.374, 6.884, 9.682], [4.52, 4.099, 9.816], [7.318, 10.379, 5.266], [6.591, 1.07, 9.517], [4.776, 3.922, 11.426], [8.011, 7.254, 10.428], [7.854, 5.862, 5.981], [1.434, 7.113, 5.964], [9.889, 0.378, 18.159], [2.664, 8.329, 9.723], [1.994, 0.681, 5.699], [9.397, 4.352, 7.352], [6.049, 2.582, 15.382], [10.247, 0.295, 16.561], [2.073, 4.08, 13.098], [4.523, 3.116, 15.759], [7.953, 9.708, 11.51], [5.011, 2.874, 6.064], [5.503, 6.865, 5.763], [4.252, 7.87, 5.771], [6.004, 7.906, 11.896], [1.803, 8.112, 12.262], [0.87, 1.099, 10.454], [9.069, 6.907, 8.077], [4.816, 9.271, 5.055], [0.074, 7.897, 10.179], [1.854, 6.008, 10.611], [6.064, 6.516, 12.859], [2.5, 8.381, 8.12], [2.096, 2.129, 6.455], [8.59, 2.023, 6.256], [1.605, 7.618, 10.738], [5.71, 4.23, 5.482], [5.738, 3.947, 8.747], [0.787, 4.791, 10.592], [7.556, 6.22, 13.394], [6.968, 2.256, 10.507], [8.324, 2.152, 11.325], [1.685, 7.072, 7.584], [0.053, 6.23, 5.846], [9.991, 10.393, 5.972], [1.025, 9.971, 6.198], [5.589, 5.219, 11.963], [6.66, 10.376, 8.434], [6.28, 5.552, 6.27], [3.852, 8.416, 7.238], [5.303, 1.534, 5.182], [3.381, 3.003, 6.03], [5.571, 2.79, 7.608], [1.128, 8.597, 5.369], [0.549, 9.427, 16.325], [5.718, 0.02, 5.629], [2.946, 6.941, 5.278], [9.898, 5.487, 18.026], [7.124, 10.308, 16.191], [6.433, 9.242, 22.125], [3.099, 0.957, 17.711], [2.701, 7.789, 15.161], [6.43, 3.996, 22.126], [2.083, 3.738, 16.659], [8.183, 3.669, 23.937], [8.183, 8.921, 23.938], [4.681, 5.11, 22.42], [5.926, 0.996, 14.966], [1.178, 0.359, 20.263], [1.144, 4.384, 18.32], [9.932, 9.244, 22.121], [1.189, 1.227, 23.884], [8.181, 10.358, 22.411], [2.842, 1.993, 15.993], [3.007, 1.448, 19.769], [8.335, 3.841, 17.599], [9.935, 1.269, 21.93], [4.683, 1.227, 23.884], [2.929, 3.997, 22.127], [7.011, 2.572, 16.698], [8.186, 5.143, 20.342], [4.683, 10.357, 22.412], [8.002, 2.617, 19.327], [1.18, 3.667, 23.945], [8.309, 0.15, 20.296], [6.575, 3.557, 14.242], [6.432, 6.52, 21.935], [2.931, 7.773, 23.516], [10.135, 2.982, 18.151], [2.931, 2.52, 23.512], [4.862, 9.447, 18.426], [9.932, 2.523, 23.512], [4.596, 10.437, 20.218], [8.87, 9.178, 18.993], [1.178, 8.92, 23.939], [1.182, 5.108, 22.419], [9.741, 6.403, 19.838], [7.976, 7.609, 19.785], [2.934, 1.274, 21.924], [1.074, 5.446, 20.187], [2.536, 9.334, 16.38], [4.678, 3.667, 23.94], [6.457, 1.508, 19.809], [10.158, 1.659, 19.748], [9.935, 3.992, 22.126], [8.175, 1.23, 23.882], [2.924, 8.892, 18.281], [1.188, 6.48, 23.888], [1.181, 10.36, 22.411], [7.006, 5.352, 17.843], [2.936, 6.523, 21.932], [2.93, 9.248, 22.13], [9.932, 6.519, 21.935], [8.184, 6.479, 23.89], [8.911, 0.501, 15.703], [6.468, 6.122, 19.675], [6.43, 1.27, 21.926], [4.683, 8.917, 23.938], [6.433, 7.771, 23.517], [5.317, 7.686, 19.013], [2.319, 5.472, 13.894], [9.932, 7.776, 23.514], [1.544, 2.828, 19.651], [4.723, 5.405, 20.3], [6.43, 2.522, 23.51], [8.184, 5.109, 22.417], [4.682, 6.477, 23.894], [2.561, 5.898, 17.806], [4.75, 2.458, 19.642], [10.291, 7.094, 14.331], [4.858, 9.297, 16.41], [9.803, 0.47, 11.973], [9.261, 4.072, 15.627], [4.914, 9.277, 14.001], [3.71, 5.527, 15.918], [1.769, 2.933, 14.195], [0.011, 8.151, 19.287], [8.496, 7.072, 15.473], [3.014, 0.219, 14.992], [1.498, 7.19, 13.853], [6.5, 0.192, 18.21], [0.722, 1.516, 16.104], [8.341, 3.966, 12.99], [2.948, 7.03, 19.711], [7.025, 8.938, 14.761], [0.735, 4.244, 12.147], [8.164, 8.782, 17.178], [10.472, 2.824, 15.021], [5.048, 6.837, 14.069]]}, "structure_after_r2SCAN": {"cell_angstrom": [10.5, 10.5, 29.0], "elements": "O Si O Si O O O O O O Si O Si O O O O Si O Si O O O Si O O Si O O O O Si Si Si O O Si O Si O O O O O O O Si Si Si O Si O Si Si O Si O O O O Si O Si Si O O O O O O Si O O Hf O O O O O O O Hf O O Hf O O Hf Hf Hf Hf O O O O O Hf O O O O O Hf O Hf Hf Hf O Hf O Hf Hf O O O Hf O Hf Hf O O O O Hf O O O O O O Hf O O Hf O O Hf O O Hf Hf O O O O O La O La La O O La O Ga O O La La O O O Ga O", "tags": "10001100010110110101101110011001111100011100111000100111100001000000010011211212221112221112221121211221212112211211211221221222211222112112221111111111111111111111", "positions_angstrom": [[1.213, 3.606, 9.616], [8.499, 0.38, 6.279], [6.005, 5.307, 7.871], [9.253, 5.872, 6.814], [5.735, 2.562, 11.513], [7.076, 3.615, 9.594], [2.183, 1.842, 8.059], [8.112, 10.235, 7.722], [0.698, 2.908, 6.139], [6.397, 9.044, 9.362], [9.8, 2.844, 6.986], [9.856, 5.407, 10.249], [1.0, 2.03, 9.178], [5.594, 0.103, 7.252], [3.436, 3.715, 12.149], [9.874, 2.193, 13.398], [1.512, 9.627, 7.728], [7.108, 8.54, 10.756], [10.091, 1.973, 8.323], [9.408, 6.889, 9.674], [4.524, 4.12, 9.795], [7.318, 10.379, 5.266], [6.591, 1.062, 9.508], [4.833, 3.92, 11.389], [8.041, 7.256, 10.401], [7.854, 5.862, 5.981], [1.434, 7.113, 5.964], [10.088, 0.426, 17.981], [2.701, 8.362, 9.711], [1.994, 0.681, 5.699], [9.397, 4.352, 7.352], [6.311, 2.593, 15.156], [10.473, 0.314, 16.396], [2.178, 4.147, 13.055], [4.77, 3.113, 15.497], [7.921, 9.703, 11.467], [5.011, 2.874, 6.064], [5.503, 6.865, 5.763], [4.252, 7.87, 5.771], [6.02, 7.866, 11.834], [1.87, 8.127, 12.219], [0.89, 1.069, 10.432], [9.069, 6.907, 8.077], [4.816, 9.271, 5.055], [0.113, 7.898, 10.154], [1.912, 6.03, 10.523], [6.189, 6.482, 12.792], [2.5, 8.381, 8.12], [2.096, 2.129, 6.455], [8.59, 2.023, 6.256], [1.649, 7.633, 10.712], [5.71, 4.23, 5.482], [5.738, 3.947, 8.747], [0.85, 4.817, 10.557], [7.718, 6.235, 13.222], [6.991, 2.244, 10.491], [8.366, 2.141, 11.269], [1.685, 7.072, 7.584], [0.053, 6.23, 5.846], [9.991, 10.393, 5.972], [1.025, 9.971, 6.198], [5.65, 5.21, 11.916], [6.66, 10.376, 8.434], [6.28, 5.552, 6.27], [3.852, 8.416, 7.238], [5.303, 1.534, 5.182], [3.381, 3.003, 6.03], [5.571, 2.79, 7.608], [1.128, 8.597, 5.369], [0.801, 9.464, 16.18], [5.718, 0.02, 5.629], [2.946, 6.941, 5.278], [10.102, 5.537, 17.854], [7.356, 10.324, 16.012], [6.679, 9.331, 21.94], [3.334, 0.991, 17.524], [2.95, 7.879, 15.034], [6.676, 4.084, 21.941], [2.398, 3.75, 16.589], [8.429, 3.758, 23.752], [8.428, 9.01, 23.753], [4.926, 5.198, 22.235], [6.212, 1.008, 14.734], [1.419, 0.42, 20.075], [1.361, 4.442, 18.156], [10.177, 9.332, 21.937], [1.435, 1.316, 23.7], [8.427, 10.447, 22.227], [3.076, 2.034, 15.812], [3.246, 1.516, 19.573], [8.55, 3.876, 17.441], [10.18, 1.358, 21.746], [4.929, 1.316, 23.699], [3.175, 4.085, 21.942], [7.232, 2.6, 16.506], [8.424, 5.206, 20.148], [4.929, 10.446, 22.228], [8.201, 2.68, 19.149], [1.426, 3.756, 23.76], [8.563, 0.226, 20.127], [6.868, 3.565, 14.033], [6.678, 6.608, 21.75], [3.177, 7.862, 23.331], [10.357, 3.033, 17.998], [3.177, 2.609, 23.327], [5.126, 9.493, 18.272], [10.178, 2.612, 23.328], [4.869, 10.521, 20.043], [9.077, 9.236, 18.821], [1.423, 9.009, 23.754], [1.428, 5.197, 22.234], [9.974, 6.475, 19.651], [8.188, 7.67, 19.609], [3.18, 1.362, 21.74], [1.299, 5.508, 20.008], [2.775, 9.418, 16.267], [4.923, 3.756, 23.755], [6.682, 1.554, 19.624], [10.394, 1.699, 19.573], [10.181, 4.081, 21.941], [8.42, 1.319, 23.697], [3.185, 8.985, 18.17], [1.434, 6.569, 23.704], [1.426, 10.448, 22.226], [7.23, 5.419, 17.622], [3.182, 6.612, 21.747], [3.176, 9.336, 21.945], [10.177, 6.608, 21.75], [8.429, 6.568, 23.705], [9.158, 0.506, 15.5], [6.709, 6.172, 19.475], [6.676, 1.359, 21.741], [4.929, 9.006, 23.753], [6.678, 7.86, 23.332], [5.549, 7.699, 18.769], [2.479, 5.534, 13.825], [10.178, 7.864, 23.329], [1.791, 2.886, 19.479], [4.968, 5.472, 20.118], [6.676, 2.611, 23.325], [8.43, 5.198, 22.232], [4.928, 6.565, 23.709], [2.713, 5.994, 17.623], [4.988, 2.52, 19.416], [10.452, 7.12, 14.287], [5.1, 9.391, 16.27], [9.813, 0.424, 11.962], [9.468, 4.111, 15.508], [5.091, 9.298, 13.874], [3.958, 5.543, 15.805], [1.907, 2.993, 14.136], [0.222, 8.222, 19.099], [8.617, 7.024, 15.392], [3.237, 0.255, 14.819], [1.657, 7.248, 13.842], [6.788, 0.206, 18.05], [0.947, 1.548, 15.978], [8.61, 4.046, 12.777], [3.184, 7.086, 19.523], [7.217, 8.931, 14.629], [0.822, 4.334, 12.131], [8.414, 8.809, 16.998], [10.618, 2.819, 14.915], [5.269, 6.796, 14.076]]}, "run_times": ["melt and quench of 2 cells with the learned potential PET-MAD, 64 runs (164 atoms): 2,234 to 7,259 s each on 4 vCPUs (AMD EPYC, Intel Xeon).", "r²SCAN relaxation, 128 runs (164 atoms): 120 to 1,363 s each on 16 vCPUs (AMD EPYC, Intel Xeon).", "HSE06 single point, 4 runs (164 atoms): 431 to 812 s each on 16 vCPUs (AMD EPYC, Intel Xeon)."]}